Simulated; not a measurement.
{"formula": "Zn2ScSbO6", "space_group": "R3", "property": "Seebeck coefficient against doping and temperature", "of": {"carriers": "holes"}, "method": {"name": "Boltzmann equation at a constant relaxation time, on HSE06's bands with spin–orbit coupling, as our own script fitted them to its levels and r²SCAN's", "program": "The DFT code and BoltzTraP2 26.3.1", "known_error": "In our only tests with gaps over 1 eV in r²SCAN, on three oxides and TiCoSb, whose gaps reach 2.2 eV, it fell short of all 14 measured coefficients, typically by a third."}, "notes": ["BoltzTraP2 interpolated the bands from 183 k-points that symmetry leaves distinct, and misses further points near the edges by about 2 meV.", "Each mass is that of one parabolic band with as many holes and the same conductivity or Seebeck coefficient.", "The values without an axis are for grains of all orientations side by side.", "While one sign of carrier conducts, the coefficient depends on how the relaxation time changes with energy, and not on its length. The second set of values has scattering in proportion to the density of states, which in doped crystals missed measurements by more, nearly always falling short, and sometimes had the wrong sign.", "Doping only moves the Fermi level in the static crystal's bands, which is crude at 10²¹ per cm³. Phonon drag and polarons are left out, and whether the crystal can be so doped or so heated isn't calculated.", "The remaining notes are on the crystal's structure and ground state.", "The gap in r²SCAN is typically 20 to 30% too narrow, by our tests."], "caution": "Some of these results are doubtful; see the notes after them.", "values": {"net_doping_per_cm3": [1e+18, 1e+19, 1e+20, 1e+21], "seebeck_coefficient_microvolt_per_K": {"300 K": [760, 561, 364, 171], "600 K": [825, 627, 429, 232], "900 K": [860, 662, 463, 265]}, "seebeck_coefficient_with_scattering_by_density_of_states_microvolt_per_K": {"300 K": [722, 524, 328, 141], "600 K": [787, 589, 390, 193], "900 K": [823, 625, 427, 228]}, "seebeck_coefficient_by_axis_microvolt_per_K": {"a": {"300 K": [754, 556, 358, 166], "600 K": [821, 623, 424, 228], "900 K": [858, 659, 461, 263]}, "c": {"300 K": [774, 575, 377, 183], "600 K": [835, 637, 439, 240], "900 K": [865, 667, 468, 270]}}, "conductivity_over_relaxation_time_1e18_per_ohm_m_s": {"300 K": [0.0077, 0.077, 0.77, 7.7], "600 K": [0.0068, 0.068, 0.67, 6.6], "900 K": [0.0054, 0.054, 0.54, 5.2]}, "conductivity_over_relaxation_time_by_axis_1e18_per_ohm_m_s": {"a": {"300 K": [0.0084, 0.084, 0.83, 8.2], "600 K": [0.0071, 0.071, 0.7, 6.8], "900 K": [0.0056, 0.056, 0.56, 5.4]}, "c": {"300 K": [0.0064, 0.064, 0.64, 6.7], "600 K": [0.0062, 0.062, 0.62, 6.1], "900 K": [0.0052, 0.052, 0.51, 5.0]}}, "fermi_level_below_the_valence_band_top_eV": {"300 K": [-0.16, -0.1, -0.04, 0.03], "600 K": [-0.38, -0.26, -0.14, -0.01], "900 K": [-0.62, -0.45, -0.27, -0.08]}, "conductivity_mass_in_electron_masses": {"300 K": [3.7, 3.7, 3.7, 3.7], "600 K": [4.2, 4.2, 4.2, 4.3], "900 K": [5.2, 5.2, 5.2, 5.4]}, "seebeck_mass_in_electron_masses": {"300 K": [7.9, 7.9, 7.8, 7.4], "600 K": [6.5, 6.5, 6.5, 6.3], "900 K": [5.7, 5.7, 5.7, 5.5]}, "highest_power_factor_over_relaxation_time_1e10_W_per_m_K2_s": {"300 K": 22, "600 K": 35, "900 K": 37}, "doping_at_that_power_factor_per_cm3": {"300 K": 1e+21, "600 K": 1e+21, "900 K": 1e+21}, "seebeck_coefficient_at_that_power_factor_microvolt_per_K": {"300 K": 171, "600 K": 232, "900 K": 265}, "gap_of_these_bands_eV": 4.51}, "structure": {"cell": {"a": 5.23, "c": 14.038}, "sites": [["Zn", "3a", 0, 0, 0], ["Zn", "3a", 0, 0, 0.4947], ["Sc", "3a", 0, 0, 0.2173], ["Sb", "3a", 0, 0, 0.7124], ["O", "9b", 0.0327, 0.3396, 0.7845], ["O", "9b", 0.0414, 0.6777, 0.2891]], "relaxed_in": "r²SCAN", "starting_structure": "a calculated one, made by putting other elements into a structure from the Materials Project or the Crystallography Open Database and relaxing it with the learned potential PET-OMat"}, "ground_state": {"method": "r²SCAN", "program": "dft", "energy_above_hull_meV_per_atom": 8, "magnetic_order": "none"}, "notes_on_the_results": {"notes": ["The bands are r²SCAN's, corrected by a fit to HSE06's own levels at 43 k-points. Near the edges the fit misses a point that is left out of it by about 4 meV, on average.", "The bands have a gap of 4.51 eV, against a gap of 3.34 eV in r²SCAN with spin–orbit coupling.", "Within 0.3 eV of their top, the valence bands have maxima at Γ (one valley, shared by 2 bands) and at a point near k = (0.29, 0.24, 0.62) (6 valleys, 0.25 eV lower). Here k is in the reciprocal axes of the conventional cell. Valleys with a barrier of under 15 meV between them count as one.", "The highest power factor is sought among the dopings of 10¹⁷ to 10²¹ per cm³ that give the coefficient the carriers' own sign, and leave the Fermi level within 0.5 eV of the gap. At 300, 600 and 900 K it is still rising at one of those limits."]}, "run_times": {"this_property": ["r²SCAN+SOC single point with band energies, 5 runs (10 atoms, 98 k-points): from 11 s (bands at 10 k-points) to 25 s (bands at 50 k-points) on 16 vCPUs (Intel Xeon), summing to 90 s.", "Gaussian-process model of a hybrid's correction to the bands, 3 runs: 1 to 2 s each on 4 vCPUs (AMD EPYC), summing to 4 s.", "HSE06+SOC single point with band energies, 2 runs (10 atoms, 50 k-points, light settings): 2.4 min (bands at 15 k-points) and 2.6 min (bands at 18 k-points) on 16 vCPUs (Intel Xeon).", "BoltzTraP2, band interpolation and Boltzmann transport (10 atoms, 16 bands, 183 irreducible k-points): 10 s on 4 vCPUs (AMD EPYC).", "BoltzTraP2, band interpolation and search for valleys (10 atoms, 16 bands, 183 irreducible k-points): 3 s on 4 vCPUs (AMD EPYC).", "Together these used 1.8 vCPU-hours."]}}